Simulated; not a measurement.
{"formula": "Tl2PbMo2O8", "space_group": "R-3m", "property": "large polarons", "method": {"name": "r²SCAN, by Fröhlich's model and Feynman's solution of it, from the band masses, the Born charges and the vibrations at Γ", "program": "dft", "known_error": "In our tests on six simple semiconductors and halides, the electrons' coupling lay within 20% of the value that follows from measurements in five (listed by Devreese, arXiv:cond-mat/0004497) and was half of it in CuCl (whose measured phonon we took from memory), and holes, edges of d or f bands and compounds of Pb, Bi or Po weren't tested."}, "notes": ["Spin–orbit coupling is left out. Where an edge is made of the levels of Tl or Pb, other than s levels, it can change that carrier's mass severalfold, and the other values change with the mass.", "Masses are in electron masses, at the polar phonons' energy from each band edge, and α is the Fröhlich coupling. The model leaves out short-range forces, which can trap a carrier whatever its α.", "Here k is in the reciprocal vectors of the cell that is given.", "The remaining notes are on the crystal's structure and ground state.", "In a wide-gap oxide of Ti, V, Nb, Ta, Mo or W, the gap in r²SCAN is typically 0 to 15% below the measured edge of absorption, by our tests.", "With spin–orbit coupling a gap in r²SCAN is usually too narrow, so it needn't be nearer the real one than the gap without."], "caution": "Some of these results are doubtful; see the notes after them.", "values": {"electron_frohlich_coupling": null, "electron_polaron_binding_meV": null, "electron_polaron_mass_m_e": null, "hole_frohlich_coupling": null, "hole_polaron_binding_meV": null, "hole_polaron_mass_m_e": null, "mean_longitudinal_polar_phonon_meV": null}, "structure": {"cell": {"a": 6.05, "c": 21.601}, "sites": [["Tl", "6c", 0, 0, 0.1922], ["Pb", "3a", 0, 0, 0], ["Mo", "6c", 0, 0, 0.3948], ["O", "6c", 0, 0, 0.314], ["O", "18h", 0.1612, 0.8388, 0.5794]], "relaxed_in": "r²SCAN", "starting_structure": "a calculated one from the Materials Cloud three-dimensional crystals database, as copied in the data set Massive Atomic Diversity"}, "ground_state": {"method": "r²SCAN", "program": "dft", "energy_above_hull_meV_per_atom": 25, "magnetic_order": "none"}, "notes_on_the_results": {"notes": ["A vibration at Γ is imaginary, at 52i cm⁻¹, so the crystal would distort. That vibration's kinetic energy is 85% O and 13% Pb.", "ε∞ is 4.33. What follows is for the undistorted crystal, and leaves out any vibration that stays imaginary with the long wave's own field. By the others, 1/ε∞ − 1/ε₀, as a mean over directions, is 0.198. The longitudinal polar modes that screen most lie between 17 and 108 meV. One mean stands for them only roughly. Of all this, only ε∞ counts as a value.", "Electrons, at Γ: the conductivity mass is 2.2, and α uses ⟨√m⟩² = 2.5, over 2 bands. Summed over the polar modes, α is 8.02, and with a mean phonon of 26 meV the length √(ħ/2mω) is 7.7 Å. The polaron is bound by 250 meV, and its mass is 450. With the band's anisotropy, the coupling is taken to add to the polaron's mass as α = 11.21 would in a round band. The bands' mixing, which is left out, would make the polaron heavier. By direction and band, the masses run from about 1.1 to 21 or more, so one mass stands for them only roughly. The polaron's binding and mass are unsure, since so strongly coupled a carrier may well trap itself and hop, which a large polaron's model doesn't describe. None of these numbers for the electrons counts as a value, since the crystal would distort.", "Holes, at the zone-boundary point k = (0, 0, 1.5): the conductivity mass is 0.52, and α uses ⟨√m⟩² = 1.7. Summed over the polar modes, α is 6.65, and with a mean phonon of 26 meV the length √(ħ/2mω) is 9.3 Å. The polaron is bound by 195 meV, and its mass is 1.5. With the band's anisotropy, the coupling is taken to add to the polaron's mass as α = 4.30 would in a round band. By direction and band, the masses run from about 0.99 to 24 or more, so one mass stands for them only roughly. The polaron's binding and mass are unsure, since so strongly coupled a carrier may well trap itself and hop, which a large polaron's model doesn't describe. None of these numbers for the holes counts as a value, since the crystal would distort, and since in some directions their band turns back short of the energy at which its mass is fitted, which can make the conductivity mass several times too light, and since in r²SCAN another valley at a point near k = (0.43, 0, 0.17), or a flat stretch of the band, lies within 0.05 eV of their edge, and the model leaves that out."]}, "run_times": {"this_property": ["r²SCAN DFPT Γ-point phonons, permittivity and Born charges with their ground state (13 atoms, 50 k-points, further k-points of its own for the field's response): 22 s on 16 vCPUs (AMD EPYC).", "r²SCAN single point with band energies, 4 runs (13 atoms, 50 k-points): from 6 s (bands at 22 k-points) to 12 s (bands at 56 k-points) on 4 vCPUs (AMD EPYC), summing to 37 s.", "Together these used 8.3 vCPU-minutes."]}}